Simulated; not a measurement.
{"fragment": "SiCl2I", "formula": "SiCl2I", "face": "tetragonal WSi₂(112)", "about": "Part of a network of reactions for the thermal atomic layer deposition of WSi2 on itself. The slab was cut from the crystal at rev-vdW-DF2's lattice (a = 3.226, c = 7.858 Å), and is 8.4 Å thick, with its lowest 57% of atoms held and Si outermost. In rev-vdW-DF2 it had the lowest surface energy of 19 endings of 9 low-index faces that aren't polar, each in its smallest cell, at chemical potentials midway between those of the film's equilibria with its two neighbouring solids. In rev-vdW-DF2's tests of this slab with Cl, CO and an adatom, a finer k-mesh than the energies' moved an energy of adsorption by up to 0.005 eV (0.3%), a wider cell (where the site was the same) by 0.04 eV (2.4%), and more held layers by 0.09 eV (5.5%), where the percentages are of those energies' mean size. Its outer atoms shift off their symmetric places, in patterns that lie within 0.02 eV a cell of one another. The film is taken to be this form of the crystal, though it may grow in another, or be amorphous.", "method": "Plane-wave PAW DFT. rev-vdW-DF2 made the structures and vibrations, from starts that learned potentials proposed, and r²SCAN+rVV10, optB88-vdW and RPBE are single points on those structures. optB88-vdW is close kin to rev-vdW-DF2, so their agreement shows little, and RPBE has no dispersion, so it binds large fragments too weakly. A star marks what is adsorbed. Each fragment is alone in its cell on a clean face, where a film that grows is crowded and rough. Energies are electronic, with no zero-point energy unless they say so. The slab is W24Si60, with its lowest 48 atoms held, in a cell of 1.24 nm² by 25 Å, with a dipole correction. Its k-mesh is 2×2 shifted for structures and 3×3 for energies, which are extrapolated from a Gaussian smearing of 0.2 eV. Each energy had a search for lower electronic states. rev-vdW-DF2's also tested for a magnet, and the other methods have spin only where it found one. Free molecules and solids were relaxed in rev-vdW-DF2 too, in cells and meshes of their own, and each method has one cutoff for them and the slab. Atoms count as bonded within 1.22 times the sum of their covalent radii plus 0.1 Å, and hollows of different stacking aren't told apart. Wavenumbers are with the slab held still, so by the reduced mass the stretch of a bond to one of its atoms is too low, by up to about half where that atom is much the lighter.", "search": "The learned potential PET-MAD relaxed 112 starts, which were made by docking it at random sites. It then tried 64 changes to the lowest. Another learned potential relaxed 144 more starts. DFT relaxed 5 of the proposed structures.", "known_errors": ["Against 9 binding energies of H, O and small molecules on Ru, Rh and Ir, derived from measurements, the mean absolute error was 0.33 eV (29% of the mean size) in rev-vdW-DF2, 0.49 (43%) in r²SCAN+rVV10, 0.33 (29%) in optB88-vdW and 0.29 (25%) in RPBE. In rev-vdW-DF2, all of them were too strong. RPBE's error is mostly that of NH₃ and two alkanes, which it binds too weakly or not at all. In rev-vdW-DF2, 7 differences between them of over 0.2 eV (0.61 on average) were 25% off, and 100% had the right sign. So rev-vdW-DF2 missed our pass mark (0.2 eV and 25%, with differences under 50% off and 85% right in sign). Trends between faces are barely tested. No measured case had a halogen, a precursor or a large ligand, or was on Mo or a compound.", "A random 75 early fragments were searched again, about three times as hard and from another seed. In rev-vdW-DF2 that found a state over 0.1 eV lower (3% of a mean formation energy) in 6 of them, by at most 0.8 eV. The larger ones among them had had about 50 to 65 starts on PET-MAD, where later ones have 112."], "first_starts_that_became_something_else_on_PET-MAD": {"SiClI* + Cl*": 18, "SiCl2* + I*": 15, "2 Cl* + I* + Si*": 1}, "formation_energy_eV": {"reaction": "2 HCl(g) + SiH4(g) + HI(g) → SiCl2I* + 3.5 H2(g)", "rev-vdW-DF2": -3.56, "r²SCAN+rVV10": -3.72, "optB88-vdW": -3.7, "RPBE": -2.56, "range": "1.16 eV, 34% of their mean size (0.16 eV without RPBE)", "signs": "agree"}, "in_rev-vdW-DF2": {"bonded": "Si to 1 Si", "bonds_to_the_slab_Å": {"Si2–Si(s)": [2.34]}, "own_bonds_Å": {"Cl1–Si2": 2.08, "Si2–Cl3": 2.07, "Si2–I4": 2.48}, "bader_charge_e": -0.28, "bader_charges_e": {"Cl1": -0.73, "Si2": 1.64, "Cl3": -0.73, "I4": -0.45}, "work_function_eV": {"clean": 4.63, "with_it": 4.96}, "largest_move_of_a_slab_atom_Å": 0.06, "wavenumbers_cm-1": "10 18 23 52 85 98 132 134 232 376 496 530", "structure_Å": "Cl1 0.00 0.00 3.04; Si2 -1.97 0.10 2.39; Cl3 -3.01 -1.41 3.36; I4 -2.91 2.29 3.07; Si(s) -1.99 -0.04 0.05"}, "run_times": ["a search for a fragment's poses with the learned potential PET-MAD (88 atoms): 632 s on 16 vCPUs (Intel Xeon).", "relaxations with a learned potential, and not DFT (88 atoms): 7 s on one shared H100.", "rev-vdW-DF2 relaxation of a slab, 6 runs (84 to 88 atoms): 26 to 442 s each on 16 vCPUs (AMD EPYC, Intel Xeon).", "rev-vdW-DF2 single point on a slab, with a search for lower electronic states, 3 runs (84 to 88 atoms): 16 to 294 s each on 16 vCPUs (AMD EPYC).", "r²SCAN+rVV10 single point on a slab, with a search for lower electronic states, 2 runs (84 to 88 atoms): 82 to 248 s each on 16 vCPUs (AMD EPYC, Intel Xeon).", "optB88-vdW single point on a slab, with a search for lower electronic states, 2 runs (84 to 88 atoms): 29 to 91 s each on 16 vCPUs (AMD EPYC, Intel Xeon).", "RPBE single point on a slab, with a search for lower electronic states, 2 runs (84 to 88 atoms): 19 to 29 s each on 16 vCPUs (AMD EPYC).", "rev-vdW-DF2 force constants of an adsorbate by finite differences in the DFT code (88 atoms): 262 s on 16 vCPUs (AMD EPYC)."]}